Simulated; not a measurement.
{"formula": "Mg6CdZnO8", "space_group": "P4/mmm", "property": "point defect", "of": {"defect": "In on Cd's site"}, "method": {"name": "DD-RSH-CAM supercell at one k-point, with the atoms held where r²SCAN left them after a search in PBEsol, and corrected for its size", "program": "VASP 6.6.1, with our DFT code for the band gap and the permittivities, and pydefect 0.10.1 for the correction", "known_error": "Seventeen donors' levels were 0.19 eV from measured ones on average, but the six deeper than 0.1 eV were 0.4 off and the worst 1.7."}, "notes": ["Charges from +1 to −1 were calculated, in a supercell of 80 atoms whose images lie 9.6 Å apart. There, at one mean-value k-point, away from Γ, VASP relaxed ten defect structures with PBEsol, and then, with r²SCAN, the best at each charge that the defect held. A relaxation stops, often at its first step in the second functional, once it is predicted to gain under 4 meV more in the first or 8 meV in the second, and that gain is counted. One that runs out of steps may have up to 50 meV left. The size correction (after Kumagai and Oba) uses a static permittivity of 12.9 to 15.3 by axis.", "Only the nearest neighbours are listed, so longer bonds may be left out.", "The remaining notes are on the crystal's structure and ground state.", "The gap of an oxide of Zn, Cd, In or tetravalent Sn in r²SCAN is often half the real one."], "caution": "Some of these results are doubtful; see the notes after them.", "values": {"host_band_gap_eV": 4.59, "stable_charges": [1, 0], "further_charges_may_be_stable": true, "transition_levels": [{"charges": "+1/0", "above_valence_band_eV": 4.57, "below_conduction_band_eV": 0.02, "kind": "shallow donor"}]}, "structure": {"cell": {"a": 4.32, "c": 8.57}, "sites": [["Mg", "1a", 0, 0, 0], ["Mg", "1b", 0, 0, 0.5], ["Mg", "4i", 0, 0.5, 0.2565], ["Cd", "1c", 0.5, 0.5, 0], ["Zn", "1d", 0.5, 0.5, 0.5], ["O", "2e", 0, 0.5, 0.5], ["O", "2f", 0, 0.5, 0], ["O", "2g", 0, 0, 0.25], ["O", "2h", 0.5, 0.5, 0.2651]], "relaxed_in": "r²SCAN", "starting_structure": "a calculated one from the Materials Project"}, "ground_state": {"method": "r²SCAN", "program": "our DFT code", "energy_above_hull_meV_per_atom": 79, "magnetic_order": "none"}, "notes_on_the_results": {"notes": ["VASP then ran DD-RSH-CAM on two of the defect's structures and on the perfect cell, with the atoms held. Those are the states that were stable in r²SCAN or might become so, and the hybrid hasn't tested any other charge. The valence-band top is the perfect cell's highest level, moved by r²SCAN's step from its k-point to the true top, and the gap of 4.6 eV is DD-RSH-CAM's by our DFT code. DD-RSH-CAM's share of exact exchange falls from 100% at short range to 28% at long range, which is the inverse of the crystal's electronic permittivity, and is half way between at 0.3 Å.", "As the Fermi level rises through the gap, the defect's charge goes from +1 to 0. (+1/0) is shallow: no deeper state of its electron was found, and a hydrogen-like model with a calculated band mass of 0.3 free-electron masses binds it by roughly 0.019 eV. No negative state was found to be stable in the gap.", "Counting from the valence-band top, the study from r²SCAN's energies, in HSE06's gap of 3.0 eV, has (+1/0) shallow, about 0.019 eV from the conduction-band bottom by a hydrogen-like model.", "At a charge of +1, it has 6 O at 2.09 to 2.18 Å, where Cd had 6 O at 2.16 to 2.27 Å.", "In DD-RSH-CAM some of the charge is in a band at a charge of 0, so that state is left out.", "At a charge of −1 the extra electrons spread widely from each of the search's usual starting structures that settled in PBEsol, whose conduction band lies too low. So four distorted starting structures were relaxed again at a k-point where that band lies 1.18 eV higher. None gave a settled structure with those electrons localised in the gap. A DX centre isn't ruled out.", "These further numbers aren't settled. A state at a charge of 0 isn't counted, since some of the charge is in a band. If it is counted, then by DD-RSH-CAM's own states, at +1 and 0, (+1/0) lies 0.14 eV inside the conduction band. The energy of so spread an electron depends on the cell. At its one k-point, the perfect crystal's lowest empty level lies 0.96 eV above the conduction-band bottom, and the electron gains up to 0.54 eV by exchange with itself.", "A shallow level's depth isn't the hybrid's own, since the model takes its mass and permittivity from the study in r²SCAN. In our tests on nine oxides of Zn, Cd or main-group metals, DD-RSH-CAM's gap was always wider than the measured one, by 0.7 eV on average. So this gap may be too wide, and levels may lie nearer one edge or both than is given.", "Another form of this crystal is 1 meV per atom lower, so this one may be unstable to a distortion that this supercell can't hold."]}, "run_times": {"this_property": ["Our DFT code, r²SCAN DFPT permittivity and Born charges with their ground state (16 atoms, 64 k-points, further k-points of its own for the field's response): 20 s on 16 vCPUs (AMD EPYC).", "Our DFT code, RPA@r²SCAN dielectric matrix at one q-point with its ground state (16 atoms, 4 k-points, 667 empty bands, 150 eV screening cutoff): 23 s on 16 vCPUs (Intel Xeon).", "Our DFT code, DD-RSH-CAM single point (16 atoms, 64 k-points): 66 s on 16 vCPUs (Intel Xeon).", "Our DFT code, r²SCAN single point (16 atoms, 64 k-points): 8 s on 4 vCPUs (Intel Xeon).", "Our DFT code, HSE06 single point (16 atoms, 64 k-points): 21 s on 16 vCPUs (Intel Xeon).", "Our DFT code, r²SCAN single point with band energies (16 atoms, 128 k-points, bands at 4 k-points): 10 s on 4 vCPUs (Intel Xeon).", "Our DFT code, r²SCAN DFPT Γ-point phonons, permittivity and Born charges with their ground state (16 atoms, 64 k-points, further k-points of its own for the field's response): 37 s on 16 vCPUs (AMD EPYC).", "pydefect, finite-size charge corrections, 10 runs: 2 to 4 s each on 4 vCPUs, summing to 27 s.", "Its runs, timed or not, include those on the perfect crystal, and the semilocal search for the defect's structures."]}}